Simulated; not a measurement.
{"formula": "TlNp2F8", "space_group": "C2/m", "property": "magnetic ground state among collinear orders", "method": {"name": "r²SCAN+U (U = 1 eV on Np)", "program": "dft", "known_error": "Our tests don't give its error for the magnetic order of a compound of Np or Pu, and it can choose the wrong order, or give one to a crystal that really has none."}, "notes": ["The moments are spins alone, and a site's is that within a sphere whose radius is about 0.4 of its atom's shortest bond.", "The values with spin–orbit coupling rest on a further run, with no atom moved and the spins started along c. All the others leave it out. A small change in an actinide's spin doesn't show that the coupling matters little.", "The moments on neptunium are the spins alone, without the orbital moment, which opposes the spin and is usually as large or larger. The real moments on neptunium, and their order, may be quite different, or they may vanish."], "caution": "Some of these results are doubtful; see the notes after them.", "structure": {"cell": {"a": 7.199, "b": 11.028, "c": 4.465, "beta": 99.32}, "sites": [["Tl", "2a", 0, 0, 0], ["Np", "4h", 0, 0.3235, 0.5], ["F", "4g", 0, 0.2643, 0], ["F", "4i", 0.4, 0, 0.2345], ["F", "8j", 0.1912, 0.1465, 0.5722]], "relaxed_in": "r²SCAN+U (U = 1 eV on Np)", "starting_structure": "a calculated one from the Alexandria database"}, "values": {"magnetic_order": "antiferromagnetic", "kind_of_order_is_decided_in_this_method": false, "net_moment_μB_per_formula_unit": 0.0, "site_moments_μB": {"Np": [3.07, -3.07]}, "with_spin_orbit": {"sizes_of_spin_moments_μB": {"Np": 2.94}}, "without_it_on_the_same_k_points": {"sizes_of_spin_moments_μB": {"Np": 3.07}}, "list_of_orders": [{"order": "parallel spins", "energy_meV_per_magnetic_atom": 0}, {"order": "spins opposed in none of the Np–Np pairs at 3.91 Å, half at 3.95 Å, none at 4.47 Å and none at 5.44 Å", "energy_meV_per_magnetic_atom": 0.1}, {"order": "spins opposed in all of the Np–Np pairs at 3.91 Å, none at 3.95 Å, none at 4.47 Å and none at 5.44 Å", "energy_meV_per_magnetic_atom": 0.8}, {"order": "spins opposed in all of the Np–Np pairs at 3.91 Å, half at 3.95 Å, none at 4.47 Å and none at 5.44 Å", "energy_meV_per_magnetic_atom": 1.2}, {"order": "spins opposed in none of the Np–Np pairs at 3.91 Å, none at 3.95 Å, all at 4.47 Å and all at 5.44 Å", "energy_meV_per_magnetic_atom": 3.1}, {"order": "the ground state's order (spins opposed in none of the Np–Np pairs at 3.91 Å, half at 3.95 Å, none at 4.47 Å and all at 5.44 Å)", "energy_meV_per_magnetic_atom": 3.4}]}, "ground_state": {"method": "r²SCAN+U", "program": "dft", "energy_above_hull_meV_per_atom": 30}, "notes_on_the_results": {"notes": ["By their coarse meshes of k-points, the list's energies can be several meV off.", "The magnetic order is undecided, since the lowest states are too close to rank with confidence. One of them has a net moment of 7.0 μB per formula unit, and the values are for another. Spins are parallel out to 3.89 Å, and opposed in half of the Np–Np pairs at 3.95 Å and in none at 4.47 Å. The spins form (110) layers 2.1 to 3.9 Å apart, two up and two down. The pairs that F bridges at over 140° are Np–F–Np at 4.47 Å (147°), all parallel.", "This is the lowest state found from 17 collinear starts. The list's distances and energies, per Np, are from rougher runs with fewer k-points, on the structure relaxed from parallel spins. With the two compared states relaxed and with the full k-points, this state lies 1.4 meV per Np below parallel spins. The list leaves out further states, from +3.6 up.", "An order of the f orbitals strains the crystal by up to 0.9% and shifts atoms by up to 0.07 Å, which is averaged out in the structure that is given. Before that averaging, Np has 8 F at 2.30 to 2.39 Å.", "The electrons with a U may settle in several states, and this is the lowest that a search found in this cell. The orbitals with a U have less symmetry than the starting structure, and the atoms were free to follow.", "The ground state's Fermi level lies less than 0.1 eV above a gap of about 1.0 eV, with 2 electrons between them for every 22 atoms, and about 0.1 eV below a gap of about 1.6 eV, with 2 holes between them for every 22 atoms.", "The crystal comes out as a metal with its U, which suits insulators: a U favours moments, and an order of charges or orbitals that would open a gap can be missed."]}}